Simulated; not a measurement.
{"title": "On fluorinated α-Al₂O₃(0001), with 10.2 F per nm², BCl₃ hands one Cl to one Al atom that has 1 already, and leaves with one of the surface's halogen atoms", "sort": "barrier of a ligand exchange", "process": "A model of a step in thermal atomic layer etching. Materials and reagents are varied systematically, so this pair needn't be a known or workable etch.", "equation": "F* + BCl₃ → Cl* + BFCl₂", "notation": "A star marks what is bound to the surface. Each gas is the one written molecule, though some would condense or form dimers, as those of Al and Ga do strongly.", "surface": "fluorinated α-Al₂O₃(0001), with 10.2 F per nm². The reacting atom is one of the top Al atoms, chosen for its bonds to F. Before any exchange it has 2 O and 2 F as neighbours, of which 1 F is terminal. Only paths that hand the ligand to that atom were searched. It already carries 1 Cl in place of as many of the surface's F, in the lowest form that a search with the potential and DFT's relaxations found.", "series": [{"series": "On fluorides and fluorinated surfaces, BCl₃ hands one Cl to a metal atom that has 1 already, and leaves with one of the surface's halogen atoms", "what_changes": "the surface", "here": "fluorinated α-Al₂O₃(0001), with 10.2 F per nm²"}, {"series": "On fluorinated α-Al₂O₃(0001), with 10.2 F per nm², a reagent hands one Cl to one Al atom that has 1 already, and leaves with one of the surface's halogen atoms", "what_changes": "the reagent", "here": "BCl₃"}, {"series": "On fluorinated α-Al₂O₃(0001), with 10.2 F per nm², BCl₃ hands one Cl after another to one Al atom", "what_changes": "the number that the atom has already", "here": 1}], "method": {"slab": "The slab was cut from the bulk crystal, with 4 Al–O₃–Al layers, of which the lowest is held. Some of the top layer's O were each exchanged for two F, at places that were sought with the learned potential PET-MAD and ranked in r²SCAN+rVV10. Its back has the same ending, which is held too. For this record DFT relaxed all but the 42 held atoms of the slab's 154 (Al₅₆O₇₀ClF₂₇), in a periodic cell of 12.58 by 12.58 Å at 120° (1.37 nm²) that is 27.5 Å high.", "dft": "Plane-wave PAW DFT, with a cutoff of 570 eV (around which the plane waves fade out), the Γ point alone, Gaussian smearing of 0.02 eV and a dipole correction. Each gas is one molecule in a box, at the same cutoff. Structures were converged on r²SCAN+rVV10's own forces, to 0.03 eV/Å unless a doubt says otherwise, by our optimiser, in which a learned potential only chooses the next point. Each energy is then a single point with a search for lower electronic states, magnetic ones included. The values in HSE06-D3(BJ), rev-vdW-DF2, RPBE and ωB97M-V are such single points on r²SCAN+rVV10's structures, and not those methods' own minima or saddles. RPBE has no dispersion term, so can put a state that dispersion binds, as it does a large adsorbed molecule, far too high.", "search": "Paths were searched with the potential PET-MAD (PET-MAD-S 1.6, learned from r²SCAN without spin), with D3(BJ) added. From 48 choices of reacting atoms it relaxed 224 poses with the bonds half made, tried to climb from 42 of them to saddles, and drove the bonds from 20 other starts, and found 8 paths, repeats included. The choices were of these sorts: B goes to a terminal F that isn't bonded to that Al atom; B goes to a bridging F of the same Al atom; B goes to a bridging F that isn't bonded to that Al atom. 2 of the lowest paths were then tried in the DFT run that was kept. The record gives one that runs downhill from the gas if there is one, and otherwise the lowest, preferring those without side reactions. Each saddle has a negative curvature in DFT, and was followed down on both sides. A lower path, or another reaction altogether, may exist. Any barrier between the gas and the path's start wasn't searched for in DFT. Where a path's products lie above its saddle, it was ranked mostly by their energy in the potential. The potential also searched for deeper bound states, from about 30 starts in which the ligand had already passed. By the potential, none was deep enough for its rise to the products to exceed the path's largest.", "zero_point_terms": "They are harmonic, from the vibrations of 11 atoms at and around the reacting bonds, with all the others held.", "warnings": "The optimiser's points go through the program's interface for dynamics, which can warn of a trajectory's energy whenever the search jumps to an unrelated structure. A real change of electronic state at a given structure shows against its single point, and is then listed as a doubt."}, "known_errors": ["This sort missed our check against the temperatures at which chlorosilanes begin to exchange Cl for F on fluoride powders, which tests only an order. Over 14 cases, the path's highest point over the free reagent in r²SCAN+rVV10 put 16 of 22 like pairs (73%) in the measured order, where the mark was 75% and chance gives 50%. No other reagent or sort of surface was tested. Si(CH₃)₄, which doesn't react, lay above SiCl₄ on 5 of the 5 fluorides that have both values, where the mark was 5 of 6. No single step's measured barrier was found.", "A search with twice the effort and another seed led DFT to a highest saddle or a product over 0.1 eV lower in 8 of 28 repeated cases (by up to 1.19 eV), and to another sort of outcome in 3. On bare oxides alone, it found a lower one in 4 of 7. A finer k-mesh changed 14 cases' energies by 0.003 eV on average (0.4% of their mean size), and by at most 0.01.", "Molecules and crystals passed our check of the changes between like cases, against measured or tabulated enthalpies, which include the vibrations that these energies lack. r²SCAN+rVV10's mean errors, with their shares of the enthalpies' mean size, were 0.17 eV (5%) for 19 sublimations of halides, 0.10 eV (9%) for 13 gaseous dimers and adducts, 0.31 eV (33%) for 9 gas reactions that each exchange two to four F for Cl (half of it from InF₃ alone) and 0.33 eV (35%) for 4 reactions that form gaseous acetylacetonates. In the first two groups its values mostly lie above the enthalpies. On r²SCAN+rVV10's structures the four shares were 4, 8, 50 and 52% in HSE06-D3(BJ); 11, 10, 39 and 46% in rev-vdW-DF2; 43, 42, 41 and 53% in RPBE; 4, 5, 35 and 24% in ωB97M-V.", "Energies are electronic ones, extrapolated to no smearing, with no zero-point, thermal or entropy terms and no spin–orbit coupling. They hold for this slab and coverage, and the slab's size wasn't varied for this case."], "doubts": ["Some of these results are doubtful; see the notes after them."], "reacting_bonds": {"site_and_mechanism": "B goes to a bridging F of the same Al atom", "bonds_to_form": ["Cl157–Al144", "B155–F137"], "bonds_to_break": ["B155–Cl157"], "bonds_free_to_break_or_stay": ["F137–Al144"]}, "outcome": "Two saddles were found on the path.", "values": [{"quantity": "barrier", "definition": "The energy of saddle 2 less that of the path's start. It's the path's largest rise from a minimum to a later saddle. Each method takes its own largest such value, among the sound states that it calculated, so in RPBE it's from the path's start to saddle 1.", "eV": {"r²SCAN+rVV10": 2.46, "HSE06-D3(BJ)": 2.43, "rev-vdW-DF2": 2.31, "RPBE": 2.81, "ωB97M-V": 2.46}, "agreement": "The slab's 4 methods with dispersion span 0.15 eV, or 6% of r²SCAN+rVV10's value.", "zero_point_term_to_add_eV": {"r²SCAN+rVV10": 0.0}}, {"quantity": "saddle's energy from the gas", "definition": "The energy of saddle 2 less that of the reactants apart. It's negative where the saddle lies below the gas's level. Each method takes its own largest such value, among the sound states that it calculated, so in RPBE it's from the reactants apart to saddle 1.", "eV": {"r²SCAN+rVV10": 1.95, "HSE06-D3(BJ)": 1.91, "rev-vdW-DF2": 1.98, "RPBE": 3.24, "ωB97M-V": 1.94}, "agreement": "The slab's 4 methods with dispersion agree on the sign, and span 0.07 eV, or 4% of r²SCAN+rVV10's value. RPBE, without dispersion, has the same sign as r²SCAN+rVV10.", "zero_point_term_to_add_eV": {"r²SCAN+rVV10": 0.02}}, {"quantity": "reverse barrier", "definition": "The energy of saddle 2 less that of the path's end. It's the largest such rise on the way back from the path's end. Each method takes its own largest such value, among the sound states that it calculated, so in RPBE it's from the path's end to saddle 1.", "eV": {"r²SCAN+rVV10": 1.61, "HSE06-D3(BJ)": 1.76, "rev-vdW-DF2": 1.54, "RPBE": 2.19, "ωB97M-V": 1.67}, "agreement": "The slab's 4 methods with dispersion span 0.22 eV, or 14% of r²SCAN+rVV10's value.", "zero_point_term_to_add_eV": {"r²SCAN+rVV10": -0.01}}, {"quantity": "largest rise", "definition": "Each method's own largest rise from one state to a later one, between the reactants and the products, among the states that it calculated. In r²SCAN+rVV10 it's from the path's start to saddle 2.", "eV": {"r²SCAN+rVV10": 2.46, "HSE06-D3(BJ)": 2.43, "rev-vdW-DF2": 2.31, "RPBE": 3.24, "ωB97M-V": 2.46}, "agreement": "The slab's 4 methods with dispersion span 0.15 eV, or 6% of r²SCAN+rVV10's value.", "zero_point_term_to_add_eV": {"r²SCAN+rVV10": 0.0}}, {"quantity": "adsorption energy", "definition": "The energy of the path's start less that of the reactants apart. It's negative where the gas binds. That state is a chemically bound adduct, with B155–F150 formed. Only places near the reacting sites were searched.", "eV": {"r²SCAN+rVV10": -0.51, "HSE06-D3(BJ)": -0.52, "rev-vdW-DF2": -0.34, "RPBE": 0.43, "ωB97M-V": -0.52}, "agreement": "The slab's 4 methods with dispersion agree on the sign, and span 0.18 eV, or 35% of r²SCAN+rVV10's value. RPBE, without dispersion, has the opposite sign to r²SCAN+rVV10.", "zero_point_term_to_add_eV": {"r²SCAN+rVV10": 0.02}}, {"quantity": "reaction energy", "definition": "The energy of the products apart less that of the reactants apart. It's negative where the step releases energy. The surface after was relaxed from this path's end, and may not be in its lowest form.", "eV": {"r²SCAN+rVV10": 0.68, "HSE06-D3(BJ)": 0.5, "rev-vdW-DF2": 0.69, "RPBE": 0.91, "ωB97M-V": 0.62}, "agreement": "The slab's 4 methods with dispersion agree on the sign, and span 0.19 eV, or 28% of r²SCAN+rVV10's value. RPBE, without dispersion, has the same sign as r²SCAN+rVV10.", "zero_point_term_to_add_eV": {"r²SCAN+rVV10": 0.01}}, {"quantity": "reaction energy before anything leaves", "definition": "The energy of the path's end less that of the reactants apart.", "eV": {"r²SCAN+rVV10": 0.34, "HSE06-D3(BJ)": 0.15, "rev-vdW-DF2": 0.43, "RPBE": 1.04, "ωB97M-V": 0.27}, "agreement": "The slab's 4 methods with dispersion agree on the sign, and span 0.28 eV, or 82% of r²SCAN+rVV10's value. RPBE, without dispersion, has the same sign as r²SCAN+rVV10.", "zero_point_term_to_add_eV": {"r²SCAN+rVV10": 0.03}}, {"quantity": "desorption energy of what leaves", "definition": "The energy of the products apart less that of the path's end. It includes the surface's relaxation afterwards, and no barrier to it was searched for.", "eV": {"r²SCAN+rVV10": 0.34, "HSE06-D3(BJ)": 0.35, "rev-vdW-DF2": 0.26, "RPBE": -0.14, "ωB97M-V": 0.34}, "agreement": "The slab's 4 methods with dispersion agree on the sign, and span 0.09 eV, or 26% of r²SCAN+rVV10's value. RPBE, without dispersion, has the opposite sign to r²SCAN+rVV10.", "zero_point_term_to_add_eV": {"r²SCAN+rVV10": -0.02}}], "rate_constants": {"about": "log₁₀ of rates in s⁻¹ over one saddle at one site, by harmonic transition-state theory. Each takes its method's energies, and r²SCAN+rVV10's quantum vibrations of the atoms that the zero-point terms cover, with those under 50 cm⁻¹ raised to that. The spread is that of the methods with dispersion. It isn't the whole error, since tunnelling, other paths, anharmonic motion and the other atoms' entropy are left out. None is given where a barrier is too low for the theory, or from a molecule that the method binds by under 3kT. They haven't been checked against measurements, and aren't rates of growth or etching.", "tables": [{"of": "From the gas over saddle 2. It's for a free site and an ideal gas at 1 Torr, and holds while adsorbed molecules mostly desorb again. None is given where they would mostly fill the site. In RPBE another of the path's rises is larger, so there the step can be slower than this.", "rates": [{"celsius": 150, "log10_per_second": {"r²SCAN+rVV10": -23.7, "HSE06-D3(BJ)": -23.1, "rev-vdW-DF2": -24.0, "RPBE": -33.8, "ωB97M-V": -23.6}, "spread_in_decades": 0.9}, {"celsius": 250, "log10_per_second": {"r²SCAN+rVV10": -19.1, "HSE06-D3(BJ)": -18.6, "rev-vdW-DF2": -19.3, "RPBE": -27.3, "ωB97M-V": -19.0}, "spread_in_decades": 0.7}, {"celsius": 350, "log10_per_second": {"r²SCAN+rVV10": -15.9, "HSE06-D3(BJ)": -15.6, "rev-vdW-DF2": -16.1, "RPBE": -22.8, "ωB97M-V": -15.8}, "spread_in_decades": 0.5}]}, {"of": "From the path's start over saddle 2. The molecule can desorb instead, so this doesn't rank gases by how readily they react.", "rates": [{"celsius": 150, "log10_per_second": {"r²SCAN+rVV10": -16.9, "HSE06-D3(BJ)": -16.6, "rev-vdW-DF2": -15.2, "RPBE": null, "ωB97M-V": -17.0}, "spread_in_decades": 1.8}, {"celsius": 250, "log10_per_second": {"r²SCAN+rVV10": -11.3, "HSE06-D3(BJ)": -11.0, "rev-vdW-DF2": -9.9, "RPBE": null, "ωB97M-V": -11.4}, "spread_in_decades": 1.5}, {"celsius": 350, "log10_per_second": {"r²SCAN+rVV10": -7.5, "HSE06-D3(BJ)": -7.3, "rev-vdW-DF2": -6.4, "RPBE": null, "ωB97M-V": -7.6}, "spread_in_decades": 1.2}]}, {"of": "Backwards from the path's end over saddle 2. The molecule can desorb instead, so this doesn't rank gases by how readily they react.", "rates": [{"celsius": 150, "log10_per_second": {"r²SCAN+rVV10": -8.2, "HSE06-D3(BJ)": -9.9, "rev-vdW-DF2": -7.4, "RPBE": null, "ωB97M-V": -8.9}, "spread_in_decades": 2.5}, {"celsius": 250, "log10_per_second": {"r²SCAN+rVV10": -4.6, "HSE06-D3(BJ)": -6.0, "rev-vdW-DF2": -3.9, "RPBE": null, "ωB97M-V": -5.1}, "spread_in_decades": 2.1}, {"celsius": 350, "log10_per_second": {"r²SCAN+rVV10": -2.1, "HSE06-D3(BJ)": -3.3, "rev-vdW-DF2": -1.6, "RPBE": null, "ωB97M-V": -2.6}, "spread_in_decades": 1.7}]}]}, "notes": ["Where two minima follow each other on the path, the saddle between them wasn't located. They can differ in conformation or in bonding.", "The first search's path had its top at +1.95 eV from the reactants apart in r²SCAN+rVV10, and a saddle at which none of the step's bonds was clearly changing. So the search was repeated from another seed. That gave a path whose saddles and end reach +0.56 eV, and whose reaction energy is +2.15 eV. It may have had no saddle, or a higher start. It was less sound or not clearly better, so this record gives the first. The first's reaction energy is +0.68 eV."], "states": {"about": "All of these are r²SCAN+rVV10's, unless a key names another method. An atom's number is its place in the cell, and a bonded neighbour is any atom within about 1.3 times the sum of the covalent radii, which at a saddle can be a mere contact. Energies count from the surface before the step, with any arriving gas far away. An imaginary wavenumber is from DFT's curvature along a direction that the optimiser's model gave, so its size is a lower limit. Stiff vibrations are the harmonic ones above 1300 cm⁻¹, of the atoms around the reacting bonds alone. A slab's gap and edges are those of the whole thin slab at its k-points, surface states and underside included, so they aren't the material's own. Where a molecule has no bound empty level, its LUMO is a state of its box. The dipole is the whole cell's, and is positive where its positive end is on top.", "in_order": [{"state": "the surface before the step", "is": "a minimum", "lengths_Å": {"F137–Al144": 1.88}, "bonded_neighbours_Å": {"F137": "Al144 1.88, Al118 1.89, Al111 2.08", "Al144": "O130 1.75, O125 1.76, F137 1.88, Cl154 2.06"}, "bader_charges_e": {"F137": -0.94, "Al144": 2.56}, "gap_eV": {"r²SCAN+rVV10": 5.87, "HSE06-D3(BJ)": 6.73}, "band_edges_from_the_vacuum_eV": {"r²SCAN+rVV10": {"highest_filled": -9.48, "lowest_empty": -3.61}, "HSE06-D3(BJ)": {"highest_filled": -10.16, "lowest_empty": -3.43}}, "dipole_e_Å": 0.08}, {"state": "the arriving gas", "is": "a molecule of BCl₃", "lengths_Å": {"B155–Cl157": 1.74}, "bonded_neighbours_Å": {"B155": "Cl156 1.74, Cl157 1.74, Cl158 1.74", "Cl157": "B155 1.74"}, "bader_charges_e": {"B155": 2.12, "Cl157": -0.71}, "homo_lumo_gap_eV": {"r²SCAN+rVV10": 5.6, "HSE06-D3(BJ)": 6.52}}, {"state": "the path's start", "is": "a minimum", "energy_eV": -0.51, "lengths_Å": {"Cl157–Al144": 5.44, "B155–F137": 5.57, "B155–Cl157": 1.76, "F137–Al144": 1.88}, "bonded_neighbours_Å": {"F137": "Al144 1.88, Al118 1.90, Al111 2.08", "Al144": "O130 1.75, O125 1.75, F137 1.88, Cl154 2.06", "B155": "F150 1.56, Cl156 1.75, Cl157 1.76, Cl158 2.00", "Cl157": "B155 1.76"}, "bader_charges_e": {"F137": -0.94, "Al144": 2.56, "B155": 2.16, "Cl157": -0.71, "sum over the atoms from the gas": 0.04}, "gap_eV": {"r²SCAN+rVV10": 5.28, "HSE06-D3(BJ)": 6.13}, "dipole_e_Å": 0.32, "other_bonds_since_the_reactants": "Al145–Cl158 and F150–B155 formed"}, {"state": "saddle 1", "is": "a saddle", "energy_eV": 1.66, "lengths_Å": {"Cl157–Al144": 2.44, "B155–F137": 1.73, "B155–Cl157": 1.82, "F137–Al144": 2.65}, "angles_deg": {"B155–Cl157–Al144": 78, "F137–Al144–Cl157": 64, "Cl157–B155–F137": 100, "Al144–F137–B155": 74}, "imaginary_wavenumber_per_cm": 200, "bonded_neighbours_Å": {"F137": "B155 1.73, Al118 1.94", "Al144": "O125 1.77, O130 1.78, Cl154 2.11, Cl157 2.44, Cl158 2.73", "B155": "F137 1.73, Cl156 1.77, Cl158 1.77, Cl157 1.82", "Cl157": "B155 1.82, Al144 2.44"}, "bader_charges_e": {"F137": -0.89, "Al144": 2.54, "B155": 2.15, "Cl157": -0.72}, "gap_eV": {"r²SCAN+rVV10": 5.73, "HSE06-D3(BJ)": 6.6}, "dipole_e_Å": 0.63, "other_bonds_since_the_reactants": "Al144–Cl158 and Al147–Cl156 formed, and Al111–F137 parted"}, {"state": "intermediate 1", "is": "a minimum", "energy_eV": 1.65, "lengths_Å": {"Cl157–Al144": 2.41, "B155–F137": 1.58, "B155–Cl157": 1.85, "F137–Al144": 2.66}, "other_bonds_since_the_reactants": "Al144–Cl158 and Al147–Cl156 formed, and Al111–F137 parted"}, {"state": "intermediate 2", "is": "a minimum", "energy_eV": 1.91, "lengths_Å": {"Cl157–Al144": 2.4, "B155–F137": 1.49, "B155–Cl157": 1.9, "F137–Al144": 3.42}, "other_bonds_since_the_reactants": "F137–Al147 and Al144–Cl158 formed, and Al111–F137 and Al118–F137 parted"}, {"state": "saddle 2", "is": "a saddle", "energy_eV": 1.95, "lengths_Å": {"Cl157–Al144": 2.24, "B155–F137": 1.47, "B155–Cl157": 2.05, "F137–Al144": 3.89}, "angles_deg": {"B155–Cl157–Al144": 111, "F137–Al144–Cl157": 40, "Cl157–B155–F137": 95, "Al144–F137–B155": 65}, "imaginary_wavenumber_per_cm": 30, "bonded_neighbours_Å": {"F137": "B155 1.47, Al147 1.89", "Al144": "O125 1.78, O130 1.79, Cl154 2.09, Cl157 2.24", "B155": "F137 1.47, Cl156 1.75, Cl158 1.77, Cl157 2.05", "Cl157": "B155 2.05, Al144 2.24"}, "bader_charges_e": {"F137": -0.91, "Al144": 2.53, "B155": 2.18, "Cl157": -0.73}, "gap_eV": {"r²SCAN+rVV10": 4.12, "HSE06-D3(BJ)": 5.1}, "dipole_e_Å": 0.14, "other_bonds_since_the_reactants": "F137–Al147 formed, and Al111–F137 and Al118–F137 parted"}, {"state": "the path's end", "is": "a minimum", "energy_eV": 0.34, "lengths_Å": {"Cl157–Al144": 2.23, "B155–F137": 1.32, "B155–Cl157": 3.74, "F137–Al144": 4.28}, "bonded_neighbours_Å": {"F137": "B155 1.32", "Al144": "O130 1.76, O125 1.76, Cl154 2.06, Cl157 2.23", "B155": "F137 1.32, Cl158 1.73, Cl156 1.75", "Cl157": "Al144 2.23, Al118 2.37, Al111 2.69"}, "bader_charges_e": {"F137": -0.85, "Al144": 2.54, "B155": 2.27, "Cl157": -0.86}, "gap_eV": {"r²SCAN+rVV10": 5.02, "HSE06-D3(BJ)": 5.91}, "dipole_e_Å": 0.16, "other_bonds_since_the_reactants": "Al111–Cl157 and Al118–Cl157 formed, and Al111–F137 and Al118–F137 parted"}, {"state": "the surface after the step", "is": "a minimum", "lengths_Å": {"Cl157–Al144": 2.23}, "bonded_neighbours_Å": {"Al144": "O130 1.76, O125 1.76, Cl154 2.06, Cl157 2.23", "Cl157": "Al144 2.23, Al118 2.40, Al111 2.76"}, "bader_charges_e": {"Al144": 2.54, "Cl157": -0.85}, "gap_eV": {"r²SCAN+rVV10": 5.69, "HSE06-D3(BJ)": 6.54}, "band_edges_from_the_vacuum_eV": {"r²SCAN+rVV10": {"highest_filled": -9.28, "lowest_empty": -3.59}, "HSE06-D3(BJ)": {"highest_filled": -9.96, "lowest_empty": -3.42}}, "dipole_e_Å": 0.09, "other_bonds_since_the_reactants": "Al111–Cl157 and Al118–Cl157 formed"}, {"state": "the leaving gas", "is": "a molecule of BCl₂F", "lengths_Å": {"B155–F137": 1.31}, "stiff_vibrations_per_cm": [1322], "bonded_neighbours_Å": {"F137": "B155 1.31", "B155": "F137 1.31, Cl156 1.74, Cl158 1.74"}, "bader_charges_e": {"F137": -0.84, "B155": 2.27}, "homo_lumo_gap_eV": {"r²SCAN+rVV10": 6.59, "HSE06-D3(BJ)": 7.53}}]}, "structures": {"about": "Positions in Å of the reacting groups and the atoms that hold them, with the vacuum along +z. The minima and saddles are r²SCAN+rVV10's. The slab is periodic in its plane, so two bonded atoms may be printed a cell apart.", "the path's start": "Al111 6.32 3.68 13.58; Al118 3.48 3.12 13.89; O125 6.86 0.42 14.73; O130 4.07 -0.03 14.76; F137 5.05 2.57 14.80; Al144 5.36 0.87 15.53; Al145 0.89 2.32 15.62; Al147 4.46 5.54 15.52; F150 0.67 3.48 16.97; Cl154 5.32 1.18 17.57; B155 0.75 2.74 18.34; Cl156 -0.84 2.76 19.08; Cl157 2.17 3.32 19.20; Cl158 1.12 0.98 17.47", "saddle 1": "Al111 6.34 3.72 13.57; Al118 3.47 3.13 13.98; O125 6.85 0.33 14.75; O130 4.12 -0.11 14.81; F137 4.83 2.65 15.27; Al144 5.50 0.16 15.89; Al145 0.81 2.43 15.51; Al147 4.46 5.62 15.59; F150 0.77 2.67 17.13; Cl154 5.66 -1.30 17.40; B155 4.81 2.56 16.99; Cl156 4.55 4.20 17.60; Cl157 6.48 1.90 17.29; Cl158 3.58 1.36 17.41", "saddle 2": "Al111 6.37 3.70 13.49; Al118 3.36 3.16 13.82; O125 6.86 0.33 14.76; O130 4.13 -0.04 14.83; F137 4.17 3.80 16.78; Al144 5.51 0.26 15.92; Al145 0.84 2.46 15.53; Al147 4.46 5.32 15.70; F150 0.69 2.80 17.11; Cl154 5.49 -1.17 17.45; B155 4.53 2.98 17.95; Cl156 5.14 3.94 19.28; Cl157 6.14 2.10 17.04; Cl158 3.33 1.71 18.21", "the path's end": "Al111 6.35 3.71 13.57; Al118 3.43 3.12 13.93; O125 6.86 0.38 14.74; O130 4.05 -0.10 14.78; F137 3.71 3.38 18.38; Al144 5.41 0.48 15.73; Al145 0.82 2.43 15.53; Al147 4.46 5.55 15.49; F150 0.80 2.70 17.13; Cl154 5.57 -0.19 17.68; B155 4.59 4.05 19.10; Cl156 6.29 3.78 18.79; Cl157 5.00 2.66 15.65; Cl158 4.04 5.11 20.35"}, "notes_on_the_results": {"doubts": ["At saddle 2 none of the step's own bonds is clearly forming or breaking: each is either well beyond a bond's length or little changed by the unstable mode, in which F137 moves most. So it's either a very loose saddle or that of another motion on the way, such as a group's turning. Values that rest on it are this path's, and a better path may lie lower.", "A second try's path, which wasn't taken, has its top 1.4 eV lower in r²SCAN+rVV10, so there may be an easier way."]}, "run_times": ["search for low forms with the learned potential PET-MAD and D3(BJ), 2 runs (154 atoms): 1,279 to 2,393 s each on 16 vCPUs (AMD EPYC).", "r²SCAN+rVV10 relaxation, with the learned potential PET-MAD choosing the steps, 15 runs (154 to 158 atoms): 119 to 550 s each on 16 vCPUs (AMD EPYC, AMD EPYC 9755, Intel Xeon, Intel Xeon 6975P-C, Intel Xeon Platinum 8488C).", "r²SCAN+rVV10 single point, with a search for lower electronic states, 25 runs (154 to 158 atoms): 56 to 174 s each on 16 vCPUs (AMD EPYC, AMD EPYC 9755, Intel Xeon, Intel Xeon 6975P-C, Intel Xeon Platinum 8488C).", "search for a molecule's low forms with the learned potential OrbMol-v2, 2 runs (4 atoms): 10 to 11 s each on 8 vCPUs (AMD EPYC).", "search for the step's paths with the learned potential PET-MAD and D3(BJ), 2 runs (158 atoms): 5,903 to 9,579 s each on 16 vCPUs (AMD EPYC, Intel Xeon).", "r²SCAN+rVV10 relaxation of a molecule in the DFT code, with the learned potential PET-MAD choosing the steps, 4 runs (4 atoms): 17 to 24 s each on 8 vCPUs (AMD EPYC, AMD EPYC 9755).", "r²SCAN+rVV10 single point of a molecule in the DFT code, with a search for lower electronic states, 6 runs (4 atoms): 17 to 38 s each on 8 vCPUs (AMD EPYC, AMD EPYC 9755).", "r²SCAN+rVV10 search for saddles and their ends in the DFT code, with the learned potential PET-MAD choosing the steps, 2 runs (158 atoms): 2,987 to 6,777 s each on 16 vCPUs (AMD EPYC 9755, Intel Xeon Platinum 8488C).", "rev-vdW-DF2 single point of a molecule in the DFT code, with a search for lower electronic states, 5 runs (4 atoms): 12 to 36 s each on 8 vCPUs (AMD EPYC, AMD EPYC 9755).", "RPBE single point of a molecule in the DFT code, with a search for lower electronic states, 5 runs (4 atoms): 7 to 18 s each on 8 vCPUs (AMD EPYC, AMD EPYC 9755).", "HSE06-D3(BJ) single point of a molecule in the DFT code, with a search for lower electronic states, 5 runs (4 atoms): 13 to 36 s each on 8 vCPUs (AMD EPYC, AMD EPYC 9755, Intel Xeon 6975P-C).", "ωB97M-V single point of a molecule in the DFT code, with a search for lower electronic states, 5 runs (4 atoms): 33 to 93 s each on 8 vCPUs (AMD EPYC, AMD EPYC 9755).", "rev-vdW-DF2 single point, with a search for lower electronic states, 4 runs (154 atoms): 49 to 105 s each on 16 vCPUs (AMD EPYC, Intel Xeon).", "RPBE single point, with a search for lower electronic states, 4 runs (154 atoms): 32 to 48 s each on 16 vCPUs (AMD EPYC, Intel Xeon 6975P-C).", "HSE06-D3(BJ) single point, with a search for lower electronic states (154 atoms): 15 s on one H100.", "ωB97M-V single point, with a search for lower electronic states (154 atoms): 30 s on one H100.", "rev-vdW-DF2 single points on 5 structures in the DFT code, with a search for lower electronic states (158 atoms): 201 s on 16 vCPUs (AMD EPYC).", "RPBE single points on 5 structures in the DFT code, with a search for lower electronic states (158 atoms): 178 s on 16 vCPUs (AMD EPYC).", "HSE06-D3(BJ) single points on 5 structures in the DFT code, with a search for lower electronic states (158 atoms): 73 s on one H100.", "ωB97M-V single points on 5 structures in the DFT code, with a search for lower electronic states (158 atoms): 143 s on one H100.", "r²SCAN+rVV10 force constants by finite differences in the DFT code, 13 runs (154 to 158 atoms): 380 to 1,706 s each on 16 vCPUs (AMD EPYC, AMD EPYC 9755, Intel Xeon, Intel Xeon 6975P-C, Intel Xeon Platinum 8259CL).", "r²SCAN+rVV10 force constants by finite differences in the DFT code, 3 runs (4 atoms): 57 to 146 s each on 8 vCPUs (AMD EPYC, AMD EPYC 9755).", "rev-vdW-DF2 single points on 6 structures in the DFT code, with a search for lower electronic states (158 atoms): 614 s on 16 vCPUs (Intel Xeon Platinum 8488C).", "RPBE single points on 6 structures in the DFT code, with a search for lower electronic states (158 atoms): 347 s on 16 vCPUs (AMD EPYC 9755).", "HSE06-D3(BJ) single points on 6 structures in the DFT code, with a search for lower electronic states (158 atoms): 82 s on one H100.", "ωB97M-V single points on 6 structures in the DFT code, with a search for lower electronic states (158 atoms): 174 s on one H100.", "search for bound states with the learned potential PET-MAD and D3(BJ) (158 atoms): 389 s on 16 vCPUs (Intel Xeon).", "HSE06-D3(BJ) single point, with a search for lower electronic states, 3 runs (154 atoms): 13 to 18 s each on one H200.", "ωB97M-V single point, with a search for lower electronic states, 3 runs (154 atoms): 26 to 33 s each on one H200.", "r²SCAN+rVV10 relaxation of a molecule in the DFT code, with the learned potential OrbMol-v2 choosing the steps, 2 runs (4 atoms): 14 to 22 s each on 16 vCPUs (AMD EPYC)."]}